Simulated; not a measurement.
{"step": "SiF2N(CH3)2* → SiFN(CH3)2* + F*", "face": "NbSi₂(10-12)", "about": "Part of a network of reactions for the thermal atomic layer deposition of NbSi2 on itself. The slab was cut from the crystal at rev-vdW-DF2's lattice (a = 4.810, c = 6.607 Å), and is 7.6 Å thick, with its lowest 52% of atoms held and Si outermost. In rev-vdW-DF2 it had the lowest surface energy, by only 1 to 3%, of 24 endings of 6 low-index faces that aren't polar, each in its smallest cell, at chemical potentials midway between those of the film's equilibria with its two neighbouring solids. In rev-vdW-DF2's tests of this slab with Cl, CO and an adatom, a finer k-mesh than the energies' moved an energy of adsorption by up to 0.006 eV (0.5%), a wider cell (where the site was the same) by 0.01 eV (1.0%), and more held layers by 0.03 eV (2.5%), where the percentages are of those energies' mean size.", "method": "Plane-wave PAW DFT in our DFT code. rev-vdW-DF2 made the structures and vibrations, from starts that learned potentials proposed, and r²SCAN+rVV10, optB88-vdW and RPBE are single points on those structures. optB88-vdW is close kin to rev-vdW-DF2, so their agreement shows little, and RPBE has no dispersion, so it binds large fragments too weakly. A star marks what is adsorbed. Each fragment is alone in its cell on a clean face, where a film that grows is crowded and rough. Energies are electronic, with no zero-point energy unless they say so. The slab is Nb27Si60, with its lowest 45 atoms held, in a cell of 1.53 nm² by 25 Å, with a dipole correction. Its k-mesh is 2×2 shifted for structures and 3×3 shifted for energies, which are extrapolated from a Gaussian smearing of 0.2 eV. Each energy had a search for lower electronic states. rev-vdW-DF2's also tested for a magnet, and the other methods have spin only where it found one. Wavenumbers are with the slab held still, so by the reduced mass the stretch of a bond to one of its atoms is too low, by up to about half where that atom is much the lighter. Reactants and products are each at their lowest found, and apart, from runs that aren't among those timed here. Atoms count as bonded within 1.22 times the sum of their covalent radii plus 0.1 Å, and hollows of different stacking aren't told apart.", "search": "The learned potential PET-MAD began 18 scans and 40 guesses with the bonds half made, and refined the lowest, which it also tried at 24 other places. Another learned potential climbed from 32 copies of the lowest tops. DFT tried 4 of the lowest paths, and a lower one may exist. Moves between sites and conformers are taken to be faster than the step. One calculator jumped between all these structures, which is the likely cause of any warning on its trajectory's energy.", "known_errors": ["Against 15 barriers of small molecules on Ru, Rh, Ir and NiAl, derived from measurements (three are those of functionals that match molecular beams, one of them RPBE), the mean absolute error was 0.41 eV (46% of the mean size) in rev-vdW-DF2, 0.50 (55%) in r²SCAN+rVV10, 0.35 (39%) in optB88-vdW and 0.16 (18%) in RPBE. On average rev-vdW-DF2 put the 7 from the gas 0.56 eV (77%) too low, the 5 splittings on the surface 0.29 eV (31%) too low and the 3 recombinations 0.28 eV (22%) too high. In rev-vdW-DF2, 29 differences between them of over 0.2 eV (0.87 on average) were 58% off, and 86% had the right sign. So rev-vdW-DF2 missed our pass mark (0.2 eV and 25%, with differences under 50% off and 85% right in sign). RPBE met it. Trends between faces are barely tested. No measured case had a halogen, a precursor or a large ligand, or was on Mo or a silicide.", "A random 162 steps were searched again on PET-MAD alone, about three times as hard and from another seed. In rev-vdW-DF2 its top was over 0.1 eV lower (about 14% of a typical barrier) in 24, and that much higher in 11. Only 10 of the lower ones were converged saddles that lead to the products, and those were at most 0.5 eV lower.", "As a test of the program alone, VASP made r²SCAN+rVV10 single points on the same structures for 1099 steps of smaller fragments without spin. Its barriers differed from our DFT code's by a mean 0.004 eV (0.6% of their mean size), and by at most 0.03."], "outcome": "The top is a saddle that was converged on DFT's forces, with a negative curvature along its mode. DFT relaxations from its two sides gave the structures before and after it. Those could stop at 0.05 eV/Å, so either may be a shelf and no true minimum.", "top_above_the_reactants_eV": {"rev-vdW-DF2": 1.09, "r²SCAN+rVV10": 1.23, "optB88-vdW": 1.14, "RPBE": 1.16, "range": "0.14 eV, 12% of their mean size (0.14 eV without RPBE)"}, "reaction_energy_eV": {"rev-vdW-DF2": 0.45, "r²SCAN+rVV10": 0.5, "optB88-vdW": 0.55, "RPBE": 0.6, "range": "0.15 eV, 29% of their mean size (0.10 eV without RPBE)", "signs": "agree"}, "rates": {"about": "By transition-state theory, at kT/h over the highest in free energy of the top and the two sides, with no tunnelling, diffusion or count of equivalent paths. Where two fragments meet, a constant is per site, and is to be multiplied by both coverages. The adsorbate's atoms vibrate harmonically on a rigid slab, with imaginary modes and those under 50 cm⁻¹ raised to that, which understates the entropy of what is loosely bound.", "°C": [200, 300, 400], "forward": {"rev-vdW-DF2_zero_point_change_to_the_top_eV": -0.04, "rev-vdW-DF2_prefactor_over_the_top_at_300_°C_per_s": "3.8e+12", "log10_rate_constant_per_s": {"rev-vdW-DF2": [1.3, 3.3, 4.7], "r²SCAN+rVV10": [-0.2, 2.1, 3.7], "optB88-vdW": [0.8, 2.9, 4.3], "RPBE": [0.6, 2.7, 4.2], "range": [1.5, 1.2, 1.0], "range_without_RPBE": [1.5, 1.2, 1.0]}}, "backward": {"rev-vdW-DF2_zero_point_change_to_the_top_eV": -0.01, "rev-vdW-DF2_prefactor_over_the_top_at_300_°C_per_s": "6.2e+12", "log10_rate_constant_per_s": {"rev-vdW-DF2": [6.0, 7.2, 8.0], "r²SCAN+rVV10": [5.1, 6.4, 7.4], "optB88-vdW": [6.5, 7.6, 8.4], "RPBE": [6.8, 7.9, 8.6], "range": [1.7, 1.5, 1.2], "range_without_RPBE": [1.4, 1.2, 1.0]}}}, "in_rev-vdW-DF2": {"apart": {"SiF2N(CH3)2*": "N to 1 Si; Si to 1 Nb and 1 Si", "SiFN(CH3)2*": "N to 1 Si; Si to 2 Nb and 1 Si", "F*": "F to 1 Nb and 1 Si"}, "along_the_path": {"before": {"eV_against_the_top_on_the_structures_mesh": -0.45, "parting_Si10–F11_Å": 1.64, "bonded": "N to 1 Si; Si to 1 Nb and 2 Si"}, "top": {"eV_against_the_top_on_the_structures_mesh": 0.0, "parting_Si10–F11_Å": 2.1, "bonded": "N to 1 Si; Si to 1 Nb and 3 Si; F to 1 Si"}, "after": {"eV_against_the_top_on_the_structures_mesh": -0.46, "parting_Si10–F11_Å": 3.36, "bonded": "N to 1 Si; Si to 1 Nb and 2 Si; F to 1 Si"}}, "at_the_top": {"bonds_to_the_slab_Å": {"N5–Si(s)": [2.03], "Si10–Nb(s)": [2.47], "Si10–Si(s)": [2.75, 2.78, 2.81], "F11–Si(s)": [1.81]}, "own_bonds_Å": {"C1–N5": 1.49, "N5–C6": 1.49, "N5–Si10": 1.86, "Si10–F11": 2.1, "Si10–F12": 1.61}, "bader_charge_e": -0.91, "bader_charges_e": {"C1": 0.29, "N5": -1.5, "C6": 0.28, "Si10": 1.57, "F11": -0.89, "F12": -0.86}, "work_function_eV": {"clean": 4.98, "with_it": 4.41}, "d_band_centre_of_the_bonded_atoms_when_clean_eV": 0.59, "largest_move_of_a_slab_atom_Å": 0.24, "wavenumbers_cm-1": "189i 82 84 99 162 169 185 195 214 217 246 283 314 381 421 487 546 823 877 1003 1074 1094 1145 1208 1385 1412 1424 1428 1444 1448 2933 2935 3004 3010 3021 3043", "structure_Å": "C1 0.00 0.00 2.67; H2 0.62 -0.22 3.56; H3 -0.98 0.40 3.00; H4 -0.16 -0.92 2.10; N5 0.68 1.02 1.83; C6 0.87 2.27 2.62; H7 1.50 2.06 3.50; H8 -0.12 2.64 2.94; H9 1.34 3.04 2.00; Si10 2.17 0.49 0.85; F11 2.10 -1.55 1.36; F12 3.33 0.70 1.95; Si(s) -0.33 1.37 0.11; Nb(s) 1.63 0.31 -1.56; Si(s) 2.51 2.83 -0.66; Si(s) 2.30 -2.00 -0.39"}}, "run_times": ["a search for a fragment's poses with the learned potential PET-MAD (99 atoms): 712 s on 16 vCPUs (AMD EPYC).", "a search for a step's saddles with the learned potential PET-MAD (99 atoms): 541 s on 16 vCPUs (AMD EPYC).", "rev-vdW-DF2 search for a saddle and its ends in our DFT code, with the learned potential PET-MAD choosing the steps, 2 runs (99 atoms): 838 to 1,883 s each on 16 vCPUs (Intel Xeon).", "rev-vdW-DF2 relaxation of a slab in our DFT code (87 atoms): 33 s on 16 vCPUs (AMD EPYC).", "rev-vdW-DF2 single point on a slab in our DFT code, with a search for lower electronic states, 3 runs (87 to 99 atoms): 16 to 974 s each on 16 vCPUs (AMD EPYC, Intel Xeon).", "r²SCAN+rVV10 single point on a slab in our DFT code, with a search for lower electronic states, 2 runs (87 to 99 atoms): 89 to 314 s each on 16 vCPUs (AMD EPYC, Intel Xeon).", "optB88-vdW single point on a slab in our DFT code, with a search for lower electronic states, 2 runs (87 to 99 atoms): 48 to 176 s each on 16 vCPUs (AMD EPYC, Intel Xeon).", "RPBE single point on a slab in our DFT code, with a search for lower electronic states, 2 runs (87 to 99 atoms): 24 to 153 s each on 16 vCPUs (AMD EPYC, Intel Xeon).", "searches for saddles and their ends with a learned potential, and not DFT (99 atoms): 27 s on one shared H100.", "rev-vdW-DF2 force constants of an adsorbate by finite differences in our DFT code, 2 runs (99 atoms): 685 to 1,549 s each on 16 vCPUs (AMD EPYC, Intel Xeon)."]}